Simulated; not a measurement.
{"formula": "YScO3", "space_group": "Pnma", "property": "point defect", "of": {"defect": "N on O's site", "site": ["O", "8d", 0.1939, 0.5677, 0.691]}, "method": {"name": "HSE06 supercell at one k-point, with the atoms held where r²SCAN left them after a search in PBEsol, and corrected for its size", "program": "VASP 6.6.1, with our DFT code for the band gap and the permittivities, and pydefect 0.10.1 for the correction", "known_error": "Only two deep acceptors' levels were checked, which were 0.06 and 0.13 eV deeper than measured."}, "notes": ["The remaining notes are on the crystal's structure and ground state.", "The gap in r²SCAN is typically 20 to 30% too narrow, by our tests."], "caution": "Some of these results are doubtful; see the notes after them.", "structure": {"cell": {"a": 5.712, "b": 7.911, "c": 5.421}, "sites": [["Y", "4c", 0.0631, 0.25, 0.4803], ["Sc", "4a", 0, 0, 0], ["O", "4c", 0.4433, 0.25, 0.6292], ["O", "8d", 0.1939, 0.5677, 0.691]], "relaxed_in": "r²SCAN", "starting_structure": "a calculated one from the Materials Project"}, "values": {"host_band_gap_eV": 6.33, "stable_charges": [3, 2, 1, 0, -1], "further_charges_may_be_stable": true, "transition_levels": [{"charges": "+3/+2", "above_valence_band_eV": 1.19, "below_conduction_band_eV": 5.14}, {"charges": "+2/+1", "above_valence_band_eV": 1.66, "below_conduction_band_eV": 4.67}, {"charges": "+1/0", "above_valence_band_eV": 2.0, "below_conduction_band_eV": 4.33}, {"charges": "0/-1", "above_valence_band_eV": 2.1, "below_conduction_band_eV": 4.23}]}, "ground_state": {"method": "r²SCAN", "program": "our DFT code", "energy_above_hull_meV_per_atom": 15, "magnetic_order": "none"}, "notes_on_the_results": {"notes": ["Charges from +3 to −1 were calculated, in a supercell of 80 atoms whose images lie 10.8 Å apart. There, at one mean-value k-point, away from Γ, VASP relaxed 16 defect structures with PBEsol, and then, with r²SCAN, the best at each charge that the defect held. A relaxation stops, often at its first step in the second functional, once it is predicted to gain under 4 meV more in the first or 8 meV in the second, and that gain is counted. One that runs out of steps may have up to 50 meV left. The size correction (after Kumagai and Oba) uses a static permittivity of 21 to 34 by axis. Of two sites it is on the one that is lowest at a charge of −1, by 0.12 eV in PBEsol. Its other charges were started only there, and on another site its levels may differ.", "VASP then ran HSE06 on five of the defect's structures and on the perfect cell, with the atoms held. Those are the states that were stable in r²SCAN or might become so, and the hybrid hasn't tested any other charge. The valence-band top is the perfect cell's highest level, moved by r²SCAN's step from its k-point to the true top, and the gap of 6.3 eV is HSE06's by our DFT code.", "As the Fermi level rises through the gap, the defect's charge goes from +3 to +2, then +1, then 0, then −1. (+3/+2) lies 1.19 eV above the valence-band top and 5.14 eV below the conduction-band bottom. (+2/+1) lies 1.66 eV above the valence-band top and 4.67 eV below the conduction-band bottom. (+1/0) lies 2.00 eV above the valence-band top and 4.33 eV below the conduction-band bottom. (0/−1) lies 2.10 eV above the valence-band top and 4.23 eV below the conduction-band bottom.", "Counting from the valence-band top, the study from r²SCAN's energies, in the same gap, has (+3/+2) at 0.96 eV; (+2/+1) at 1.64 eV; (+1/0) at 1.76 eV; (0/−1) at 2.09 eV.", "At a charge of −1, it has 2 Sc at 2.05 Å and 2 Y at 2.23 to 2.51 Å, where O had 2 Sc at 2.09 Å and 2 Y at 2.26 to 2.54 Å. At a charge of 0, with one unpaired electron and 72% of the atoms' spin on one N, it has 2 Sc at 2.15 Å and 2 Y at 2.33 to 2.50 Å, where O had 2 Sc at 2.09 Å and 2 Y at 2.26 to 2.54 Å. At a charge of +1, it has 1 O at 1.56 Å, 2 Sc at 2.26 Å and 2 Y at 2.28 to 2.35 Å, where O had 2 Sc at 2.09 Å and 2 Y at 2.26 to 2.54 Å, and lies 0.6 Å off the site. At a charge of +2, with one unpaired electron and 64% of the atoms' spin on one N, it has 1 O at 1.40 Å and 2 Y at 2.32 to 2.38 Å, where O had 2 Sc at 2.09 Å and 2 Y at 2.26 to 2.54 Å, and lies 0.8 Å off the site, and one O atom has moved 0.7 Å towards the defect's site. At a charge of +3, it has 2 O at 1.46 to 1.52 Å and 1 Y at 2.40 Å, where O had 2 Sc at 2.09 Å and 2 Y at 2.26 to 2.54 Å, and lies 1.5 Å off the site.", "At a charge of +2, HSE06 leaves a force of 0.8 eV/Å, net of any in the perfect cell, on an atom, so that state might gain up to some tenths of an eV by relaxing.", "No charge more positive than +3 was calculated, though it may reach one, so a level may be missing. Only the nearest neighbours are listed, so longer bonds may be left out.", "The charge 0 is stable by only 0.05 eV, which is within this method's error, so it may not be stable at all. HSE06 often makes so wide a gap too narrow, by a few tenths of an eV or, in the widest, by over 2 eV, so levels may lie further from one edge or both than is given, and one just inside the true gap may be missed."]}, "run_times": {"this_property": ["Our DFT code, r²SCAN single point (20 atoms, 36 k-points): 6 s on 4 vCPUs (AMD EPYC).", "Our DFT code, HSE06 single point with band energies (20 atoms, 24 k-points, bands at 1 k-point): 37 s on 16 vCPUs (AMD EPYC).", "Our DFT code, r²SCAN single point with band energies (20 atoms, 90 k-points, bands at 4 k-points): 14 s on 4 vCPUs (AMD EPYC).", "Our DFT code, r²SCAN DFPT Γ-point phonons, permittivity and Born charges with their ground state (20 atoms, 36 k-points, further k-points of its own for the field's response): 38 s on 16 vCPUs (AMD EPYC).", "pydefect, finite-size charge corrections, 21 runs: 1 to 3 s each on 4 vCPUs (AMD EPYC), summing to 48 s.", "Its runs, timed or not, include those on the perfect crystal, and the semilocal search for the defect's structures."]}}